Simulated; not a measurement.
{"formula": "Ag6SnSb", "space_group": "Pmm2", "property": "electric field gradients and quadrupole couplings", "method": {"name": "r²SCAN", "program": "dft", "known_error": "In our tests on 74 crystals, 83 quadrupole couplings of various elements lay typically 10% from the measured ones, and within 25% four times in five, though small ones can be far off."}, "notes": ["The gradients are for atoms at rest. Vzz is the tensor's principal value of largest size. A coupling is the size of eQVzz/h, for the isotope's tabulated quadrupole moment Q (Stone, IAEA, INDC(NDS)-0833, 2021). A site's number counts its element's sites in the structure's order.", "Spin–orbit coupling is left out, which can move the gradients at and beside Sn and Sb. In our tests it moved some heavy elements' by next to nothing, and Bi's in Bi₂Se₃ by over half."], "caution": "Some of these results are doubtful; see the notes after them.", "values": {"sites": {"Ag1": {"Vzz_1e21_V_per_m2": -1.77, "asymmetry": 0.03}, "Ag2": {"Vzz_1e21_V_per_m2": 0.59, "asymmetry": 0.1}, "Ag3": {"Vzz_1e21_V_per_m2": 1.42, "asymmetry": 0.39}, "Ag4": {"Vzz_1e21_V_per_m2": -1.45, "asymmetry": 0.72}, "Sn": {"Vzz_1e21_V_per_m2": -1.62, "asymmetry": 0.2}, "Sb": {"Vzz_1e21_V_per_m2": -3.05, "asymmetry": 0.11, "Vzz_axis": "along a", "isotope": "121Sb", "quadrupole_coupling_size_MHz": 40.1, "highest_NQR_line_MHz": 12.0}}}, "structure": {"cell": {"a": 4.804, "b": 6.054, "c": 5.262}, "sites": [["Ag", "1a", 0, 0, 0], ["Ag", "1d", 0.5, 0.5, 0.3505], ["Ag", "2g", 0, 0.2535, 0.5214], ["Ag", "2h", 0.5, 0.2543, 0.8414], ["Sn", "1b", 0, 0.5, 0.0138], ["Sb", "1c", 0.5, 0, 0.3507]], "relaxed_in": "r²SCAN", "starting_structure": "a calculated one from the Materials Project"}, "ground_state": {"method": "r²SCAN", "program": "dft", "energy_above_hull_meV_per_atom": 36, "magnetic_order": "none"}, "notes_on_the_results": {"notes": ["At Sb, a coarser mesh of k-points changes the gradient by 8%.", "By Löwdin's projections, Sb's p orbital along the axis of Vzz holds 1.34 electrons, and the two across it 1.30 each on average. These counts move charge from anions to cations, so they compare only between sites with like neighbours, and to about 0.03 electron. In our tests an imbalance of under 0.2 electron followed the gradient poorly.", "At Ag1, Ag2, Ag3, Ag4 and Sn, a coarser mesh of k-points may change the gradient by up to a quarter, or by 0.04 × 10²¹ V/m² where it is small."]}, "run_times": {"this_property": ["r²SCAN single point with electric field gradients, 2 runs (8 atoms): 18 s (1,260 k-points) and 40 s (2,600 k-points) on 16 vCPUs (AMD EPYC).", "r²SCAN single point (8 atoms, 588 k-points): 83 s on 4 vCPUs (Intel Xeon).", "Together these used 21 vCPU-minutes."]}}